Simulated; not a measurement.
{"formula": "LaBS3", "space_group": "P2_1/m", "property": "electric field gradients and quadrupole couplings", "method": {"name": "r²SCAN", "program": "dft", "known_error": "In our tests on 74 crystals, 83 quadrupole couplings of various elements lay typically 10% from the measured ones, and within 25% four times in five, though small ones can be far off."}, "notes": ["The gradients are for atoms at rest. Vzz is the tensor's principal value of largest size. A coupling is the size of eQVzz/h, for the isotope's tabulated quadrupole moment Q (Stone, IAEA, INDC(NDS)-0833, 2021). A site's number counts its element's sites in the structure's order.", "The remaining notes are on the crystal's structure and ground state.", "The gap in r²SCAN is typically 20 to 30% too narrow, by our tests."], "caution": "Some of these results are doubtful; see the notes after them.", "values": {"sites": {"La": {"Vzz_1e21_V_per_m2": 2.11, "asymmetry": 0.65, "isotope": "139La", "quadrupole_coupling_size_MHz": 10.5, "highest_NQR_line_MHz": 2.16}, "B": {"Vzz_1e21_V_per_m2": 2.45, "asymmetry": 0.01, "Vzz_axis": "at 86° to its shortest bond (to S)", "isotope": "11B", "quadrupole_coupling_size_MHz": 2.41, "highest_NQR_line_MHz": 1.2}, "S1": {"Vzz_1e21_V_per_m2": 6.72, "asymmetry": 0.76, "isotope": "33S", "quadrupole_coupling_size_MHz": 11.3, "highest_NQR_line_MHz": 6.16}, "S2": {"Vzz_1e21_V_per_m2": 6.6, "asymmetry": 0.99, "isotope": "33S", "quadrupole_coupling_size_MHz": 11.1, "highest_NQR_line_MHz": 6.38}}}, "structure": {"cell": {"a": 5.377, "b": 6.184, "c": 7.007, "beta": 109.31}, "sites": [["La", "2e", 0.1521, 0.25, 0.2939], ["B", "2e", 0.2138, 0.25, 0.7609], ["S", "2e", 0.9316, 0.25, 0.8481], ["S", "4f", 0.3188, 0.505, 0.6889]], "relaxed_in": "r²SCAN", "starting_structure": "a calculated one from the Alexandria database"}, "ground_state": {"method": "r²SCAN", "program": "dft", "energy_above_hull_meV_per_atom": 66, "magnetic_order": "none"}, "notes_on_the_results": {"notes": ["By Löwdin's projections, B's p orbital along the axis of Vzz holds 0.63 electrons, and the two across it 0.84 each on average. These counts move charge from anions to cations, so they compare only between sites with like neighbours, and to about 0.03 electron. In our tests such counts followed large changes of a gradient, but not always those of about 10%.", "Where the asymmetry is near 1, Vzz's sign and axis say little.", "The remaining notes are on the crystal's structure and ground state.", "The crystal lies 66 meV per atom above another structure of this formula, one built by analogy with a form of PrBS₃, in space group Pna2_1."]}, "run_times": {"this_property": ["r²SCAN single point with electric field gradients (10 atoms, 180 k-points): 15 s on 4 vCPUs (AMD EPYC).", "r²SCAN single point (10 atoms, 180 k-points): 18 s on 4 vCPUs (AMD EPYC).", "Together these used 2.2 vCPU-minutes."]}}